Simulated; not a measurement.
{"material": "amorphous SiO₂/largely crystalline HfO₂ with an oxide layer of 75% Li and 25% Sr", "family": "dipole layers between amorphous silica and largely crystalline hafnia", "design": {"dopant": "Sr", "codopant": "Li", "share": 75}, "added_cations_1e14_per_cm2": {"Li": 5.44, "Sr": 1.81}, "method": "Learned potentials made this structure. NEP89 quenched the two films, and PET-MAD relaxed them, and then, with every mass set to 25 u, melted the middle of the stack at 5000 K, held it at 3200 K for 4.5 ps, cooled it to 1400 K in 9 ps and then to 100 K, and relaxed it. r²SCAN at 500 eV (PAW, Γ point, dipole correction) then relaxed it for up to 12 steps, towards 0.12 eV/Å. Atoms tagged 0 stayed where the potentials put them, and those tagged 2 moved as one body. The undoped stacks' and crystalline oxides' values were calculated beforehand in the DFT code, with the same PAW files. A threshold shift is the vacuum step of a blank, which is the same stack with a layer of HfO₂, less this stack's.", "check_against_measurements": "This method missed its check: for six elements, differences between mean shifts were 0.32 V off, where 0.25 was allowed and predicting no change gives 0.44. That supports a large change's direction, and not its size. The other quantities are unchecked. No measured shift was compared for Li. Measured with Sr alone, in other stacks: the most negative of five caps of unknown dose (Kirsch et al., Applied Physics Letters, 2008), whose shifts were 0.25 to 0.6 V in size (Sivasubramani et al., VLSI Symposium 2007).", "limits": "There is no silicon channel, gate metal or fixed charge, and the layer was put at the interface by hand. The potentials have no explicit long-range electrostatics. PET-MAD's energies favour large dipoles more than r²SCAN's do, so it probably exaggerates differences between layers. The slab's free faces can set its gap. The melt's height is fixed by an assumed volume for each oxide, which the added thickness mostly repeats.", "note": "This is one small glass. Its step scatters from glass to glass by 0.6 to 1.2 V, depending on the layer, so only the mean of many is a prediction. A state's shares are as the DFT code divides it among the atoms, and another division would give other shares.", "zero_of_the_shifts": "The blank only adds HfO₂ to HfO₂, which should shift nothing, yet its vacuum step lies 0.26 ± 0.05 V from that of the stack with no layer, for an unknown cause. So the zero of these shifts is unsure by about that much, and those from the blank were mostly more negative than the measured ones.", "threshold_shift_of_all_cells_V": {"mean": -1.035, "standard_error": 0.076, "cells": 128, "mean_from_the_stack_with_no_layer": -0.77}, "r2SCAN": {"vacuum_step_hafnia_less_silica_eV": -1.085, "slab_gap_eV": 3.569, "highest_filled_state_shares": {"Si": 0.04, "O": 0.94, "Hf": 0.0, "Sr": 0.0, "Li": 0.01}, "lowest_empty_state_shares": {"Si": 0.0, "O": 0.41, "Hf": 0.57, "Sr": 0.01, "Li": 0.0}, "threshold_shift_V": -0.756, "largest_force_left_eV_per_angstrom": 0.096, "dopants": {"Li": {"effective_coordination_number": 3.38, "oxygen_bond_angstrom": 2.018, "share_of_its_oxygens_on_Si": 0.67, "share_of_its_oxygens_on_Hf": 0.48}, "Sr": {"effective_coordination_number": 5.42, "oxygen_bond_angstrom": 2.559, "share_of_its_oxygens_on_Si": 0.88, "share_of_its_oxygens_on_Hf": 0.12}}, "Si_O_Si_bridges": 42, "oxygens_on_one_Si": 12, "O_O_bonds": 0}, "structure_from_the_learned_potentials": {"cell_angstrom": [10.5, 10.5, 28.0], "elements": "Si O O O O Si Si O O O Si O Si O O Si Si O Si Si O O O O O O O Si O O Si O O O O O O O Si O Si Si O O Si O Si O O O O Si O O O O Si O O O Si O O Si O O Si O O Si Si Si O O O O Hf O O Hf Hf O O O O O Hf O O O O O Hf O O O Hf O O O O O O Hf O O Hf Hf Hf O O O O O Hf O O Hf Hf Hf O O Hf O O Hf O O O O Hf Hf O O Hf O Hf O Hf Hf O Hf Hf O O O Sr O Sr Li Li Li O Li Li O Li", "tags": "1111101001001000110101010100110100111100100110101001001000011110010110111121112112111211121211222122111121221212211111122222212121221122221222221111111111111", "positions_angstrom": [[8.077, 0.322, 15.33], [7.261, 7.841, 12.037], [2.737, 5.882, 12.336], [8.866, 6.139, 13.547], [7.104, 1.369, 14.635], [1.683, 9.349, 5.927], [9.543, 6.055, 9.546], [3.358, 4.165, 8.523], [4.925, 0.256, 5.685], [9.733, 8.437, 12.954], [9.61, 0.079, 6.112], [5.833, 0.377, 8.152], [1.526, 0.741, 12.957], [0.012, 7.313, 8.804], [5.95, 8.423, 5.356], [5.747, 9.278, 8.422], [8.853, 3.066, 9.707], [1.422, 9.776, 13.685], [7.364, 8.308, 6.2], [3.631, 2.123, 11.455], [2.105, 6.207, 7.771], [0.326, 4.617, 12.533], [8.967, 1.576, 5.934], [9.447, 0.045, 14.465], [4.511, 8.769, 7.476], [5.822, 8.953, 9.999], [7.072, 8.589, 7.783], [4.584, 9.181, 5.882], [7.645, 3.253, 10.698], [0.173, 0.776, 12.121], [1.116, 0.447, 8.233], [2.944, 0.748, 12.126], [8.209, 4.13, 6.624], [3.106, 8.949, 5.204], [9.29, 6.694, 10.977], [5.314, 5.25, 11.948], [5.092, 2.401, 12.006], [5.775, 9.984, 12.551], [8.014, 2.541, 6.856], [8.266, 6.064, 8.524], [8.739, 7.284, 12.392], [0.682, 6.831, 7.399], [0.907, 7.991, 6.321], [8.872, 10.196, 10.527], [5.909, 8.683, 11.65], [1.533, 2.036, 8.218], [10.43, 9.263, 14.163], [8.243, 2.182, 8.428], [1.512, 5.174, 10.192], [2.145, 10.183, 7.239], [6.48, 2.259, 6.448], [10.212, 0.53, 10.594], [10.131, 0.107, 7.669], [10.202, 5.732, 6.743], [7.201, 9.444, 15.529], [7.892, 6.78, 6.031], [8.597, 5.654, 6.974], [3.987, 2.076, 7.258], [8.492, 9.428, 5.792], [9.737, 4.445, 9.464], [1.735, 4.718, 11.774], [3.811, 6.303, 9.935], [10.04, 2.076, 10.171], [5.31, 1.259, 6.889], [0.48, 10.253, 5.233], [3.604, 1.908, 9.834], [3.064, 2.584, 8.456], [1.005, 10.428, 9.755], [4.552, 7.805, 11.989], [2.675, 5.5, 9.091], [4.158, 6.258, 11.575], [9.625, 4.605, 13.687], [0.349, 7.918, 18.955], [3.694, 0.101, 19.092], [1.973, 9.296, 20.982], [0.137, 0.204, 18.96], [7.098, 9.386, 17.585], [5.191, 8.211, 17.442], [8.972, 9.296, 20.98], [3.801, 9.678, 17.153], [1.921, 6.576, 18.636], [3.724, 8.97, 22.795], [3.759, 5.784, 19.122], [7.153, 7.831, 18.94], [8.989, 3.098, 17.056], [1.969, 1.324, 20.78], [0.262, 4.232, 17.112], [0.178, 5.41, 19.064], [3.714, 2.672, 18.507], [5.472, 4.045, 20.98], [7.034, 2.725, 18.616], [8.973, 4.048, 20.984], [5.557, 6.562, 18.579], [4.225, 3.059, 15.465], [3.722, 1.277, 22.735], [0.222, 6.529, 22.745], [3.724, 10.409, 21.264], [10.362, 4.73, 15.142], [7.223, 6.528, 22.74], [1.974, 4.048, 20.979], [9.009, 8.597, 17.517], [7.302, 0.193, 19.179], [0.197, 2.755, 18.856], [5.344, 1.595, 18.764], [0.225, 3.718, 22.794], [2.347, 8.279, 17.542], [5.472, 7.824, 22.37], [0.222, 10.411, 21.265], [7.471, 4.357, 17.476], [7.221, 3.718, 22.796], [1.965, 0.32, 17.058], [0.222, 8.972, 22.794], [8.97, 1.324, 20.784], [7.302, 5.376, 19.166], [2.853, 1.761, 15.517], [8.467, 3.544, 13.545], [1.68, 2.802, 16.826], [8.95, 1.646, 18.582], [9.031, 6.965, 18.744], [8.972, 7.824, 22.371], [8.974, 6.576, 20.786], [3.724, 6.528, 22.742], [5.472, 2.573, 22.37], [5.47, 1.323, 20.784], [0.222, 1.278, 22.737], [1.887, 1.685, 18.635], [7.221, 8.969, 22.795], [5.756, 5.251, 17.023], [5.47, 6.571, 20.787], [8.569, 0.541, 16.907], [8.973, 2.573, 22.37], [1.972, 7.825, 22.374], [1.882, 5.451, 17.063], [8.926, 5.764, 17.11], [0.223, 5.163, 21.271], [5.474, 9.295, 20.978], [3.724, 5.162, 21.269], [7.223, 1.277, 22.741], [0.46, 9.255, 17.462], [7.223, 5.16, 21.268], [1.971, 6.576, 20.79], [1.973, 2.573, 22.366], [7.224, 10.411, 21.267], [3.722, 3.719, 22.794], [1.613, 1.918, 14.027], [0.18, 8.447, 15.53], [7.601, 1.322, 12.218], [3.842, 10.436, 15.267], [5.937, 3.762, 13.89], [3.844, 9.658, 13.046], [5.954, 3.869, 10.881], [8.784, 9.008, 9.156], [2.544, 3.313, 11.752], [3.635, 4.194, 17.015], [5.732, 10.464, 14.534], [5.544, 0.348, 17.26], [9.711, 6.645, 15.433]]}, "structure_after_r2SCAN": {"cell_angstrom": [10.5, 10.5, 28.0], "elements": "Si O O O O Si Si O O O Si O Si O O Si Si O Si Si O O O O O O O Si O O Si O O O O O O O Si O Si Si O O Si O Si O O O O Si O O O O Si O O O Si O O Si O O Si O O Si Si Si O O O O Hf O O Hf Hf O O O O O Hf O O O O O Hf O O O Hf O O O O O O Hf O O Hf Hf Hf O O O O O Hf O O Hf Hf Hf O O Hf O O Hf O O O O Hf Hf O O Hf O Hf O Hf Hf O Hf Hf O O O Sr O Sr Li Li Li O Li Li O Li", "tags": "1111101001001000110101010100110100111100100110101001001000011110010110111121112112111211121211222122111121221212211111122222212121221122221222221111111111111", "positions_angstrom": [[8.104, 0.245, 15.3], [7.266, 7.779, 12.032], [2.735, 5.853, 12.325], [8.854, 6.067, 13.532], [7.125, 1.292, 14.612], [1.683, 9.349, 5.927], [9.551, 6.035, 9.532], [3.358, 4.165, 8.523], [4.925, 0.256, 5.685], [9.753, 8.361, 12.938], [9.61, 0.079, 6.112], [5.833, 0.377, 8.152], [1.523, 0.682, 12.931], [0.012, 7.313, 8.804], [5.95, 8.423, 5.356], [5.747, 9.278, 8.422], [8.849, 3.056, 9.705], [1.433, 9.708, 13.641], [7.364, 8.308, 6.2], [3.626, 2.095, 11.44], [2.105, 6.207, 7.771], [0.328, 4.572, 12.513], [8.967, 1.576, 5.934], [9.476, -0.034, 14.446], [4.511, 8.769, 7.476], [5.829, 8.923, 9.994], [7.072, 8.589, 7.783], [4.584, 9.181, 5.882], [7.641, 3.255, 10.692], [0.164, 0.729, 12.114], [1.116, 0.447, 8.233], [2.935, 0.712, 12.09], [8.209, 4.13, 6.624], [3.106, 8.949, 5.204], [9.306, 6.642, 10.976], [5.299, 5.218, 11.928], [5.089, 2.369, 11.99], [5.79, 9.943, 12.536], [8.014, 2.541, 6.856], [8.266, 6.064, 8.524], [8.744, 7.221, 12.384], [0.682, 6.831, 7.399], [0.907, 7.991, 6.321], [8.864, 10.17, 10.51], [5.925, 8.64, 11.638], [1.533, 2.036, 8.218], [10.452, 9.187, 14.142], [8.243, 2.182, 8.428], [1.506, 5.163, 10.181], [2.145, 10.183, 7.239], [6.48, 2.259, 6.448], [10.2, 0.506, 10.587], [10.131, 0.107, 7.669], [10.202, 5.732, 6.743], [7.238, 9.36, 15.504], [7.892, 6.78, 6.031], [8.597, 5.654, 6.974], [3.987, 2.076, 7.258], [8.492, 9.428, 5.792], [9.74, 4.422, 9.432], [1.734, 4.691, 11.758], [3.804, 6.307, 9.932], [10.021, 2.059, 10.188], [5.31, 1.259, 6.889], [0.48, 10.253, 5.233], [3.614, 1.892, 9.82], [3.064, 2.584, 8.456], [1.002, 10.42, 9.75], [4.561, 7.775, 11.986], [2.675, 5.5, 9.091], [4.153, 6.237, 11.562], [9.622, 4.534, 13.657], [0.376, 7.841, 18.921], [3.723, 0.029, 19.051], [1.999, 9.24, 20.942], [0.167, 0.137, 18.93], [7.116, 9.304, 17.554], [5.202, 8.142, 17.424], [8.998, 9.24, 20.94], [3.823, 9.607, 17.107], [1.947, 6.507, 18.587], [3.75, 8.914, 22.754], [3.786, 5.712, 19.071], [7.174, 7.753, 18.899], [9.02, 3.029, 17.045], [1.995, 1.268, 20.74], [0.285, 4.16, 17.08], [0.206, 5.338, 19.027], [3.743, 2.593, 18.448], [5.498, 3.989, 20.94], [7.047, 2.658, 18.566], [8.999, 3.992, 20.944], [5.582, 6.487, 18.527], [4.198, 3.036, 15.389], [3.748, 1.222, 22.694], [0.247, 6.474, 22.705], [3.75, 10.353, 21.224], [10.359, 4.647, 15.109], [7.249, 6.472, 22.7], [2.0, 3.992, 20.939], [9.035, 8.539, 17.508], [7.324, 0.125, 19.137], [0.222, 2.685, 18.834], [5.372, 1.518, 18.719], [0.251, 3.662, 22.754], [2.374, 8.207, 17.511], [5.498, 7.768, 22.33], [0.248, 10.355, 21.225], [7.497, 4.291, 17.429], [7.247, 3.663, 22.756], [1.99, 0.252, 17.021], [0.248, 8.916, 22.753], [8.996, 1.269, 20.744], [7.324, 5.297, 19.123], [2.869, 1.698, 15.482], [8.459, 3.482, 13.5], [1.696, 2.735, 16.792], [8.965, 1.581, 18.545], [9.054, 6.896, 18.705], [8.998, 7.769, 22.331], [9.0, 6.52, 20.746], [3.75, 6.472, 22.702], [5.498, 2.517, 22.33], [5.496, 1.268, 20.744], [0.248, 1.222, 22.697], [1.907, 1.62, 18.598], [7.247, 8.914, 22.755], [5.808, 5.208, 16.952], [5.496, 6.516, 20.747], [8.591, 0.477, 16.872], [8.999, 2.517, 22.33], [1.998, 7.77, 22.334], [1.882, 5.409, 17.001], [8.949, 5.705, 17.07], [0.249, 5.107, 21.231], [5.5, 9.239, 20.938], [3.749, 5.106, 21.229], [7.249, 1.221, 22.701], [0.488, 9.185, 17.447], [7.249, 5.104, 21.228], [1.997, 6.52, 20.749], [1.999, 2.517, 22.326], [7.25, 10.355, 21.227], [3.748, 3.663, 22.754], [1.612, 1.851, 14.01], [0.199, 8.372, 15.509], [7.58, 1.291, 12.181], [3.86, 10.371, 15.224], [5.93, 3.77, 13.858], [3.86, 9.62, 13.004], [5.943, 3.845, 10.856], [8.79, 9.001, 9.123], [2.537, 3.283, 11.73], [3.635, 4.155, 16.932], [5.751, 10.393, 14.519], [5.566, 0.271, 17.216], [9.731, 6.562, 15.402]]}, "run_times": ["melt and quench of 2 cells with the learned potential PET-MAD, 64 runs (157 atoms): 3,216 to 5,076 s each on 4 vCPUs (AMD EPYC).", "r²SCAN relaxation, 128 runs (157 atoms): 80 to 782 s each on 16 vCPUs (AMD EPYC, Intel Xeon).", "HSE06 single point, 4 runs (157 atoms): 375 to 654 s each on 16 vCPUs (AMD EPYC)."]}